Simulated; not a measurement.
{"formula": "Ba2V2Te2O11", "space_group": "P2_1/m", "property": "relaxed structure and ground state", "method": {"name": "r²SCAN+D4", "program": "dft", "in_general": "The crystal is relaxed with density functional theory in a plane-wave PAW code, using r²SCAN+D4, with spin. That is r²SCAN, a meta-GGA functional, with the D4 correction for dispersion forces. DFT starts from a learned potential's guess (PET-MAD or PET-OMat) where that lies near the starting structure, and from the starting structure too where the guess goes far. A few collinear magnetic orders are tried wherever a moment survives, and the relaxation keeps the starting symmetry unless such an order lowers it. All this is at 0 K, for perfectly ordered crystals, without zero-point energy, spin–orbit coupling or a Hubbard U. D4 adds an attraction between pairs of atoms, whose strength goes by their elements, their numbers of neighbours and their estimated charges, and a term for triples. For many elements the pairs' strength can change abruptly with the number of neighbours, which put steps of up to 40 meV per atom in the energies of their measured crystals as we scaled the cells. Such steps turned up with Be, Na, Mg, K, Ca, Cr, Mn, Fe, Co, Ni, Rb, Sr, Tc, Ru, Pd, In, Sn, Cs, Ba, Eu, Re, Os, Tl and Pb, though seldom with some of them. Smaller ones, of up to about 7 meV per atom, also turned up with some of the other elements, most often Mo and W."}, "notes": ["The dispersion term of r²SCAN+D4 can change abruptly with an atom's number of neighbours. As we scaled measured crystals' cells, this put steps of up to 10 meV per atom in the energies of some with Ba. We didn't check this crystal or its elements' references for such a step. One could make its cell and energy wrong."], "structure": {"cell": {"a": 7.475, "b": 7.658, "c": 9.58, "beta": 93.78}, "sites": [["Ba", "2e", 0.1296, 0.25, 0.3558], ["Ba", "2e", 0.8686, 0.25, 0.9286], ["V", "2e", 0.3891, 0.25, 0.0753], ["V", "2e", 0.6845, 0.25, 0.5151], ["Te", "4f", 0.2909, 0.0356, 0.7371], ["O", "2e", 0.1955, 0.25, 0.6457], ["O", "2e", 0.342, 0.25, 0.8887], ["O", "2e", 0.4836, 0.25, 0.4343], ["O", "2e", 0.6158, 0.25, 0.1199], ["O", "2e", 0.6746, 0.25, 0.6858], ["O", "4f", 0.0829, 0.5194, 0.8194], ["O", "4f", 0.1947, 0.5673, 0.5484], ["O", "4f", 0.2947, 0.0745, 0.1414]], "relaxed_in": "r²SCAN+D4", "starting_structure": "a measured one from the Crystallography Open Database", "before_relaxation": {"space_group": "P2_1/m", "cell": {"a": 7.508, "b": 7.669, "c": 9.571, "beta": 93.57}, "sites": [["Ba", "2e", 0.128, 0.25, 0.3601], ["Ba", "2e", 0.8707, 0.25, 0.9299], ["V", "2e", 0.3898, 0.25, 0.077], ["V", "2e", 0.6846, 0.25, 0.5144], ["Te", "4f", 0.2884, 0.0362, 0.739], ["O", "2e", 0.1929, 0.25, 0.6481], ["O", "2e", 0.3382, 0.25, 0.8904], ["O", "2e", 0.4839, 0.25, 0.437], ["O", "2e", 0.6163, 0.25, 0.1204], ["O", "2e", 0.6766, 0.25, 0.6842], ["O", "4f", 0.0812, 0.5203, 0.8214], ["O", "4f", 0.1947, 0.5665, 0.5503], ["O", "4f", 0.2966, 0.0747, 0.1442]]}}, "values": {"volume_Å3_per_atom": 16.09, "density_g_per_cm3": 4.9, "formation_energy_eV_per_atom": -2.381, "band_gap_eV": 3.53, "least_direct_gap_eV": 3.55, "magnetic_order": "none"}, "measured": ["Measured at an unlisted temperature: a = 7.508 Å, b = 7.669 Å, c = 9.571 Å and β = 93.57° (Zhang et al., Inorganic Chemistry, 2010; COD 4317374). The relaxed volume is 0.5% smaller. In the measured cell, the relaxed fractional coordinates put every atom within 0.05 Å of its measured place."], "notes_on_the_results": {"notes": ["Relaxed Ba₂V₂Te₂O₁₁: space group P2_1/m, 34 atoms in the primitive cell, 16.09 Å³ per atom, 4.90 g/cm³", "Neighbours: Ba1 has 10 O at 2.70 to 3.07 Å. Ba2 has 8 O at 2.66 to 2.99 Å [1 more O at 3.58 Å]. V1 and V2 have 4 O at 1.64 to 1.80 Å [VO₄ tetrahedron, angles 103 to 113°]. Te has 4 O at 1.84 to 2.21 Å. O1 has 2 Te at 1.97 Å (113° apart) and 1 Ba at 2.79 Å. O2 has 1 V at 1.80 Å and 2 Te at 2.21 Å. O3, O4 and O5 have 1 V at 1.64 to 1.72 Å and 1 Ba at 2.66 to 2.72 Å. O6 has 1 Te at 1.84 Å and 3 Ba (2 at 2.85 and 1 at 2.99 Å). O7 has 1 V at 1.79 Å, 1 Te at 2.06 Å (V–O–Te 116°) and 2 Ba at 2.99 and 3.07 Å. O8 has 1 V at 1.66 Å and 2 Ba at 2.81 and 2.83 Å. The shortest Ba–V distance is 3.42 Å.", "Formation energy: −2.381 eV per atom, from bcc Ba (space group Im-3m), bcc V (space group Im-3m), trigonal Te (space group P3_121) and O₂ molecules.", "Magnetism: no moments survive from a start with parallel spins.", "Band gap (r²SCAN+D4): 3.53 eV, indirect, from the zone-boundary point k = (0.5, 0, 0) to the zone-boundary point k = (0.5, 0, −0.5). The least direct gap is 3.55 eV, at a point near k = (0.5, 0, −0.22). Here k is in the reciprocal axes of the conventional cell."]}, "run_times": {"this_calculation": ["The learned potential PET-OMat, first guess at the structure, which DFT may not use (34 atoms): 14 s on 4 vCPUs (Intel Xeon).", "r²SCAN+D4 single point, 2 runs (34 atoms): 9 s (3×3×3 k-mesh, spin-polarised) and 16 s (72 k-points) on 16 vCPUs (AMD EPYC).", "r²SCAN+D4 relaxation (34 atoms, 3×3×3 k-mesh, 10 steps): 18 s on 16 vCPUs (AMD EPYC).", "r²SCAN+D4 single point with band energies, 2 runs (34 atoms, 3×3×3 k-mesh): 12 s (bands at 21 k-points) and 15 s (bands at 54 k-points) on 16 vCPUs (AMD EPYC).", "Together these used 20 vCPU-minutes."]}}